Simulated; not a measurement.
{"series": "on hydroxylated hexagonal La₂O₃(0001), with 10.0 OH per nm²: first AlL₃ binds at O–H and loses L as HL; and in this step the grafted group loses L as HL to another O–H", "what_changes": "the ligand L", "about": "These values are gathered from the members' own records, and the series may have further members that aren't given here. A pair of members is compared in the methods that have both. The methods disagree on it if two put it in opposite orders, each by more than any stated margin, and it's otherwise too close to tell if one is within that margin. Signs are counted likewise. A percentage is null where the mean size is within the margin. Agreement between methods doesn't show that they're right.", "quantities": [{"quantity": "the barrier from the lowest earlier minimum on the surface to the saddle, in eV", "methods_and_checks": ["Plane-wave PAW DFT on slabs in the DFT code, with no zero-point terms. A learned potential proposed the structures, r²SCAN+rVV10 converged them, and any other method is a single point on those. This sort of step missed our check against measurements. Against 4 measured apparent activation energies, of silanes with silica's OH and of water with Al–CH₃, with zero-point terms added, r²SCAN+rVV10 was off by 0.27 eV on average (31% of their mean size), and too low in 2. On the same structures the error was 0.26 eV (30%) in HSE06-D3(BJ), 0.28 eV (33%) in rev-vdW-DF2, 0.48 eV (56%) in RPBE. Of 5 differences over 0.3 eV between those cases, r²SCAN+rVV10 had the right sign in 3, and was off by 0.45 eV (55%) on average. One reference was measured in supercritical CO₂, and one is our slope through two measured rates. No barrier of a metal precursor, or on a nitride, was checked. As a rough test of energies, one molecule's ligand exchanges in r²SCAN+rVV10 released this share of a whole cycle's measured heat, which includes the film's condensation: 72% for Al₂O₃. RPBE has no dispersion term, so can put a state that dispersion binds, as it does a large adsorbed molecule, far too high. The methods' agreement is therefore also counted without it."], "members": [{"member": "Cl", "note": "Only a part of the step has a saddle."}, {"member": "Et", "note": "Its own record lists a doubt. Its step draws two distant sites together, and its energies may be far lower at a closer pair.", "r²SCAN+rVV10": 1.09, "HSE06-D3(BJ)": 1.1, "rev-vdW-DF2": 1.04, "RPBE": 0.85, "ωB97M-V": 1.28}, {"member": "Me", "note": "Its own record lists a doubt. Its step draws two distant sites together, and its energies may be far lower at a closer pair.", "r²SCAN+rVV10": 1.16, "HSE06-D3(BJ)": 1.18, "rev-vdW-DF2": 1.15, "RPBE": 1.36, "ωB97M-V": 1.27}], "agreement": {"margin": 0.03, "all methods but RPBE": {"on_each_member's_sign": {"agree": 2, "disagree": 0}, "on_each_pair's_order": {"agree": 0, "disagree": 0, "too_close_to_tell": 1}}, "all methods": {"on_each_member's_sign": {"agree": 2, "disagree": 0}, "on_each_pair's_order": {"agree": 0, "disagree": 0, "too_close_to_tell": 1}}, "HSE06-D3(BJ) against r²SCAN+rVV10": {"on_each_member's_sign": {"agree": 2, "disagree": 0}, "on_each_pair's_order": {"agree": 1, "disagree": 0}, "mean_difference": 0.015, "mean_absolute_difference_as_percent_of_the_mean_size": 1.3, "mean_absolute_difference_in_changes_between_members_as_percent_of_their_mean_size": 14.3}, "rev-vdW-DF2 against r²SCAN+rVV10": {"on_each_member's_sign": {"agree": 2, "disagree": 0}, "on_each_pair's_order": {"agree": 1, "disagree": 0}, "mean_difference": -0.03, "mean_absolute_difference_as_percent_of_the_mean_size": 2.7, "mean_absolute_difference_in_changes_between_members_as_percent_of_their_mean_size": 57.1}, "ωB97M-V against r²SCAN+rVV10": {"on_each_member's_sign": {"agree": 2, "disagree": 0}, "on_each_pair's_order": {"agree": 0, "disagree": 0, "too_close_to_tell": 1}, "mean_difference": 0.15, "mean_absolute_difference_as_percent_of_the_mean_size": 13.3, "mean_absolute_difference_in_changes_between_members_as_percent_of_their_mean_size": 114.3}, "RPBE against r²SCAN+rVV10": {"on_each_member's_sign": {"agree": 2, "disagree": 0}, "on_each_pair's_order": {"agree": 1, "disagree": 0}, "mean_difference": -0.02, "mean_absolute_difference_as_percent_of_the_mean_size": 19.6, "mean_absolute_difference_in_changes_between_members_as_percent_of_their_mean_size": 628.6}}}, {"quantity": "the largest rise on the whole way from the reactants to the products, any desorption included, in eV", "methods_and_checks": ["Plane-wave PAW DFT on slabs in the DFT code, with no zero-point terms. A learned potential proposed the structures, r²SCAN+rVV10 converged them, and any other method is a single point on those. This sort of step missed our check against measurements. Against 4 measured apparent activation energies, of silanes with silica's OH and of water with Al–CH₃, with zero-point terms added, r²SCAN+rVV10 was off by 0.27 eV on average (31% of their mean size), and too low in 2. On the same structures the error was 0.26 eV (30%) in HSE06-D3(BJ), 0.28 eV (33%) in rev-vdW-DF2, 0.48 eV (56%) in RPBE. Of 5 differences over 0.3 eV between those cases, r²SCAN+rVV10 had the right sign in 3, and was off by 0.45 eV (55%) on average. One reference was measured in supercritical CO₂, and one is our slope through two measured rates. No barrier of a metal precursor, or on a nitride, was checked. As a rough test of energies, one molecule's ligand exchanges in r²SCAN+rVV10 released this share of a whole cycle's measured heat, which includes the film's condensation: 72% for Al₂O₃. RPBE has no dispersion term, so can put a state that dispersion binds, as it does a large adsorbed molecule, far too high. The methods' agreement is therefore also counted without it."], "members": [{"member": "Cl", "note": "Its own record lists a doubt. ", "r²SCAN+rVV10": 2.22, "HSE06-D3(BJ)": 2.34, "rev-vdW-DF2": 2.02, "RPBE": 1.52, "ωB97M-V": 2.19}, {"member": "Et", "note": "Its own record lists a doubt. Its step draws two distant sites together, and its energies may be far lower at a closer pair.", "r²SCAN+rVV10": 1.09, "HSE06-D3(BJ)": 1.1, "rev-vdW-DF2": 1.04, "RPBE": 0.85, "ωB97M-V": 1.28}, {"member": "Me", "note": "Its own record lists a doubt. Its step draws two distant sites together, and its energies may be far lower at a closer pair.", "r²SCAN+rVV10": 1.16, "HSE06-D3(BJ)": 1.18, "rev-vdW-DF2": 1.15, "RPBE": 1.36, "ωB97M-V": 1.27}], "agreement": {"margin": 0.03, "all methods but RPBE": {"on_each_member's_sign": {"agree": 3, "disagree": 0}, "on_each_pair's_order": {"agree": 2, "disagree": 0, "too_close_to_tell": 1}}, "all methods": {"on_each_member's_sign": {"agree": 3, "disagree": 0}, "on_each_pair's_order": {"agree": 2, "disagree": 0, "too_close_to_tell": 1}}, "HSE06-D3(BJ) against r²SCAN+rVV10": {"on_each_member's_sign": {"agree": 3, "disagree": 0}, "on_each_pair's_order": {"agree": 3, "disagree": 0}, "mean_difference": 0.05, "mean_absolute_difference_as_percent_of_the_mean_size": 3.4, "mean_absolute_difference_in_changes_between_members_as_percent_of_their_mean_size": 9.7}, "rev-vdW-DF2 against r²SCAN+rVV10": {"on_each_member's_sign": {"agree": 3, "disagree": 0}, "on_each_pair's_order": {"agree": 3, "disagree": 0}, "mean_difference": -0.0867, "mean_absolute_difference_as_percent_of_the_mean_size": 5.8, "mean_absolute_difference_in_changes_between_members_as_percent_of_their_mean_size": 16.8}, "ωB97M-V against r²SCAN+rVV10": {"on_each_member's_sign": {"agree": 3, "disagree": 0}, "on_each_pair's_order": {"agree": 2, "disagree": 0, "too_close_to_tell": 1}, "mean_difference": 0.09, "mean_absolute_difference_as_percent_of_the_mean_size": 7.4, "mean_absolute_difference_in_changes_between_members_as_percent_of_their_mean_size": 19.5}, "RPBE against r²SCAN+rVV10": {"on_each_member's_sign": {"agree": 3, "disagree": 0}, "on_each_pair's_order": {"agree": 3, "disagree": 0}, "mean_difference": -0.247, "mean_absolute_difference_as_percent_of_the_mean_size": 25.5, "mean_absolute_difference_in_changes_between_members_as_percent_of_their_mean_size": 79.6}}}, {"quantity": "the reaction energy, in eV"}]}